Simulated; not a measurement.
{"formula": "Mg2Cu3Ga4", "space_group": "Fmmm", "property": "orbital make-up of the electronic states", "method": {"name": "r²SCAN, with Löwdin's projections of the states", "program": "our DFT code", "known_error": "In our tests on 61 crystals, our DFT code and VASP agreed within 0.05 eV on a centre and 1 point on a share nine times in ten, but another choice of orbitals often changes a share by 10 to 60% of itself, and typically moves a centre by 0.1 eV, or by 0.3 for an early metal's d and 0.7 for a metal's p."}, "notes": ["Our DFT code projects the states on free atoms' orbitals, made orthogonal by Löwdin's method, and our own script averages over energy, so counts and shares are approximate.", "A shell's centre is the mean energy of the middle 80% of its filled states, over all its element's atoms, and its marks are the means around their 10% and 90% points. Its count includes its share of the bonds, so a formally empty shell has one too.", "Energies are from the Fermi level, and states are counted down to −12 eV, or −17 for Ga 4s and Ga 4p. A shell may have gaps between its marks, so its centre is a mean and needn't be a level. Weight in a distant band can pull a mark far out, and the centre too.", "Densities of states are of both spins, and are converged to about 5%, except beside narrow peaks and in dips. Those at the Fermi level are averaged over about 0.1 eV, so beside a steep edge they take in its tail.", "The rest of the states lies in shells that aren't named, such as most elements' outer s, or in no orbital, as between the atoms. Most metals' empty p shells aren't projected on, so their neighbours' counts and shares take in part of that weight."], "structure": {"cell": {"a": 5.277, "b": 8.464, "c": 12.397}, "sites": [["Mg", "8i", 0, 0, 0.3797], ["Cu", "4a", 0, 0, 0], ["Cu", "8e", 0.25, 0.25, 0], ["Ga", "16m", 0, 0.165, 0.1665]], "relaxed_in": "r²SCAN", "starting_structure": "a calculated one from the Alexandria database"}, "values": {"filled_shells": {"Cu 3d": {"electrons_per_atom": 9.7, "centre_eV": -3.81, "lower_mark_eV": -5.0, "upper_mark_eV": -2.8}, "Ga 4s": {"electrons_per_atom": 1.3, "centre_eV": -6.7, "lower_mark_eV": -10.3, "upper_mark_eV": -1.7}, "Ga 4p": {"electrons_per_atom": 2.6, "centre_eV": -3.96, "lower_mark_eV": -8.5, "upper_mark_eV": -0.9}}, "states_at_the_fermi_level_per_eV_per_atom": 0.35, "mean_states_per_eV_per_atom_in_ranges_from_the_fermi_level": {"−1.5 to 0 eV": 0.28, "−0.3 to 0 eV": 0.28, "0 to 0.3 eV": 0.31, "0 to 1.5 eV": 0.29}, "shares_at_the_fermi_level_percent": {"Ga 4p": 42, "Ga 4s": 17, "Cu 3d": 10, "the rest": 30}, "states_at_the_fermi_level_per_eV_per_atom_of_its_element": {"Cu 3d": 0.11, "Ga 4s": 0.14, "Ga 4p": 0.33}}, "ground_state": {"method": "r²SCAN", "program": "our DFT code", "energy_above_hull_meV_per_atom": 41, "magnetic_order": "none"}, "notes_on_the_results": {"notes": ["Within 1.5 eV of the Fermi level the density of states, per eV and atom and averaged over about 0.1 eV, is highest (0.41) at −1.35 eV. Within 1.5 eV of the Fermi level it is lowest (0.20) at −0.60 eV."]}, "run_times": {"this_property": ["Our DFT code, r²SCAN single point with density of states (9 atoms, 9×9×9 k-mesh, 16×16×16 k-mesh for the density of states): 33 s on 16 vCPUs (AMD EPYC)."]}}